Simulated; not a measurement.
{"formula": "Cs2LiRhBr6", "space_group": "P-3m1", "property": "band gap", "method": {"name": "HSE06, without phonons or spin–orbit coupling, but for the values that name the coupling", "program": "dft", "known_error": "In our tests on 13 compounds of Ru, Rh or Os without moments, to which it gave under 2.3 eV, HSE06's gap was always wider than the measured one, by 0.35 eV on average."}, "notes": ["If this gap lies between the filled and the empty d levels of Rh, excitations within that shell can absorb light far below it."], "structure": {"cell": {"a": 7.434, "c": 6.305}, "sites": [["Cs", "2d", "1/3", "2/3", 0.2502], ["Li", "1a", 0, 0, 0], ["Rh", "1b", 0, 0, 0.5], ["Br", "6i", 0.1592, 0.8408, 0.7291]], "relaxed_in": "r²SCAN+rVV10", "starting_structure": "a calculated one, made by putting other elements into a structure from the Materials Project or the Crystallography Open Database and relaxing it with the learned potential PET-OMat"}, "values": {"band_gap_eV": 2.9, "gap_type": "indirect", "valence_top_at": "M", "conduction_bottom_at": "L", "least_direct_gap_eV": 2.95, "least_direct_gap_at": "M", "band_gap_with_spin_orbit_eV": 2.86}, "ground_state": {"method": "r²SCAN+rVV10", "program": "dft", "energy_above_hull_meV_per_atom": 0, "band_gap_eV": 1.73, "magnetic_order": "none"}, "notes_on_the_results": {"notes": ["The gap with spin–orbit coupling is HSE06's, less the 0.04 eV that the coupling takes from the gap in r²SCAN on this structure."]}, "run_times": {"this_property": ["HSE06 single point with band energies (10 atoms, 36 k-points, bands at 3 k-points): 26 s on 16 vCPUs (Intel Xeon).", "r²SCAN single point, 2 runs (10 atoms): 6 s (150 k-points) and 11 s (36 k-points) on 4 vCPUs.", "r²SCAN single point with band energies, 2 runs (10 atoms, 36 k-points): 8 s (bands at 41 k-points) and 10 s (bands at 38 k-points) on 4 vCPUs (AMD EPYC).", "r²SCAN+SOC single point with band energies (10 atoms, 36 k-points, with a search for the band edges over many further k-points): 5 s on 16 vCPUs (AMD EPYC).", "Together these used 11 vCPU-minutes.", "Of these, the runs added for a study of the band edges with spin–orbit coupling (methods run: r²SCAN, r²SCAN+SOC) used 3.7 vCPU-minutes.", "A calculation may also rest on runs that weren't added for it."]}}